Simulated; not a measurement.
{"formula": "YbBiO4", "space_group": "P2/c", "property": "refractive index and optical absorption", "method": {"name": "r²SCAN by independent particles, moved to HSE06's gap, without excitons, local fields, phonons or spin–orbit coupling", "program": "dft", "known_error": "We have no test on compounds of ytterbium, and in our tests on 54 other crystals with direct gaps over 1.2 eV, it missed the refractive index measured below the gap by 3% on average."}, "notes": ["Spin–orbit coupling, which is left out, splits a partly filled f shell, and may change the gap and this spectrum markedly.", "The onsets share the error of HSE06's gap. We have no test on such magnets, and in our tests on 44 magnetic insulators of 3d metals HSE06 missed the measured gap by 0.7 eV on average.", "The remaining notes are on the crystal's structure and ground state.", "r²SCAN binds trivalent Yb too weakly, by about 0.6 eV for each Yb atom beyond its usual error, and divalent YbCl₂ by 0.4, in our tests against measurement. It also puts Yb's filled 4f levels too high, which narrows the gap of a compound of divalent Yb or closes it.", "The ground state's two gaps alone don't show whether spin–orbit coupling has inverted the bands.", "Beside the open 4f shell of trivalent Ce, Eu or Yb, the gap in r²SCAN usually opens at the 4f levels, and was 4 to 8 times too narrow in our tests on five oxides.", "With spin–orbit coupling a gap in r²SCAN is usually too narrow, unless the bands are inverted, so it needn't be nearer the real one than the gap without.", "r²SCAN can choose the wrong magnetic order, or give one to a crystal that really has none."], "caution": "Some of these results are doubtful; see the notes after them.", "structure": {"cell": {"a": 5.208, "b": 5.421, "c": 5.402, "beta": 93.16}, "sites": [["Yb", "2e", 0, 0.2397, 0.25], ["Bi", "2f", 0.5, 0.7262, 0.25], ["O", "4g", 0.2433, 0.0505, 0.5603], ["O", "4g", 0.249, 0.4551, 0.973]], "relaxed_in": "r²SCAN", "starting_structure": "a guess, made by putting other elements into another crystal's structure, and relaxing or resizing it with learned potentials"}, "values": {"refractive_index_at_long_wavelengths": 2.38, "electronic_permittivity": 5.64, "refractive_index_at_589_nm": 2.77, "refractive_index_at_589_nm_by_polarisation": {"along c": 2.7, "along b": 2.7, "perpendicular to the bc plane": 2.92}, "birefringence_at_long_wavelengths": 0.151, "birefringence_at_589_nm": 0.225, "abbe_number": null, "onset_of_direct_absorption_at_1_per_μm_eV": 2.02, "onset_above_band_gap_eV": 0.09, "onset_of_direct_absorption_at_10_per_μm_eV": 2.31, "direct_absorption_at_589_nm_per_μm": 2.5, "efficiency_of_an_ideal_solar_cell_0.5_μm_thick_by_direct_absorption_percent": 21.3}, "ground_state": {"method": "r²SCAN", "program": "dft", "energy_above_hull_meV_per_atom": 0, "magnetic_order": "antiferromagnetic"}, "notes_on_the_results": {"notes": ["The shift to HSE06's gap, of 1.32 eV, is probably set by d or f levels. It would then be false for the other transitions, and this spectrum far from the real one.", "Every transition is moved up by 1.32 eV, which makes the least direct gap 1.98 eV, as in HSE06. The band gap in HSE06 is 1.93 eV, and without phonons nothing is absorbed between the two.", "The transition across r²SCAN's least direct gap, at Γ, is weak: its Kane energy 2|p|²/m is 0.42 eV, as a mean over polarisations. The first transition at that point whose mean Kane energy is 1 eV or more lies 2.02 eV higher.", "Some polarisation reaches 1 per μm at 1.98 eV, and at 2.16 eV all of them do, a spread of 0.18 eV. The first polarisation lies at 40° from c and the last at 46° from a, 88° apart.", "Up to 9 eV, the mean ε₂, smoothed by 0.1 eV, has peaks of 2.1 at 2.4 eV, 5.2 at 4.5 eV and 3.1 at 7.8 eV.", "Light of 589 nm lies above the direct gap, so the index there is the real part of a complex one, which we haven't tested and which can change fast with the wavelength. The mean index doesn't rise from 656 nm to 486, where it is 2.62 and 2.54, so it has no Abbe number.", "Sunlight (AM1.5G) offers 16.2 mA/cm² above the band gap of 1.93 eV, of which a film 500 nm thick on a mirror, with no reflection at its front, absorbs 14.2 by direct transitions. With only the radiative loss of a perfect absorber with that gap, a film's efficiency would be 21.3%. That is as uncertain as the absorption near the edge.", "The shift exceeds the gap that it corrects, so the strength of the absorption near the edge is uncertain. Where that absorption is strong, the index is uncertain too, even at long wavelengths. In a magnet one shift for all transitions is crude, and those within an ion's own shell, which colour many such crystals, are missing. With Bi, spin–orbit coupling could lower the edge by anything from almost nothing to about 1.2 eV, and no value from this spectrum is corrected for that. If p, d or f levels of Bi form a band edge, spin–orbit coupling mixes them, which can brighten a weak or forbidden transition, though not one that parity forbids, and can shrink the spread between polarisations. r²SCAN misplaces the f levels of Yb, so the transitions from or to them are unreliable."]}, "run_times": {"this_property": ["HSE06 single point with band energies (12 atoms, 54 k-points, bands at 6 k-points, spin-polarised): 4.4 min on 16 vCPUs (Intel Xeon).", "r²SCAN single point with independent-particle optics, 2 runs (12 atoms, 250 k-points, spin-polarised): 2.3 min (1 k-point for the optics, 26 empty bands) and 5.5 min (45 empty bands, k·p interpolation between the k-points) on 16 vCPUs (AMD EPYC).", "Together these used 3.2 vCPU-hours."]}}